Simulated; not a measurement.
{"formula": "Y2ZnNiO6", "space_group": "R-3", "property": "electronic permittivity and Born charges", "method": {"name": "HSE06 perturbation theory, with the ions held, on the structure from r²SCAN+U (U = 2.4 eV on Ni)", "program": "dft", "known_error": "In our tests of HSE06 on 19 crystals without moments, the electronic permittivity was typically 2% from the measured one, and at worst 35% too low."}, "notes": ["The indices and the reflectance, at normal incidence, hold well below the gap and above the vibrations, and the polarisability is by Clausius and Mossotti's relation. A single permittivity is a mean over directions, and the single index and the reflectance follow from the mean electronic permittivity. The principal indices are listed lowest first, and the birefringence is their spread.", "Tensors have x along a and y in the plane of a and b, and a Born tensor is that of the atom at its site's listed position, with a row for each direction of the field.", "The structure's stability wasn't tested in HSE06.", "The remaining notes are on the crystal's structure and ground state.", "In a compound of low-spin Fe, Co or Ni without moments, the gap in r²SCAN+U can be too wide as well as too narrow."], "structure": {"cell": {"a": 5.431, "c": 12.559}, "sites": [["Y", "6c", 0, 0, 0.2576], ["Zn", "3a", 0, 0, 0], ["Ni", "3b", 0, 0, 0.5], ["O", "18f", 0.0225, 0.4219, 0.2505]], "relaxed_in": "r²SCAN+U (U = 2.4 eV on Ni)", "starting_structure": "a calculated one from the Alexandria database"}, "values": {"electronic_permittivity": 6.1, "refractive_index": 2.47, "principal_refractive_indices": [2.47, 2.47, 2.471], "birefringence": 0.002, "reflectance_below_the_gap": 0.18, "electronic_polarisability_Å3_per_formula_unit": 16.1, "electronic_permittivity_tensor": [[6.1, 0, 0], [0, 6.1, 0], [0, 0, 6.11]], "born_charges_e": [{"site": "Y", "mean": 3.91, "tensor": [[4.03, 0.38, 0], [-0.38, 4.03, 0], [0, 0, 3.67]]}, {"site": "Zn", "mean": 3.0, "tensor": [[3.12, -0.46, 0], [0.46, 3.12, 0], [0, 0, 2.78]]}, {"site": "Ni", "mean": 2.55, "tensor": [[2.55, 0.38, 0], [-0.38, 2.55, 0], [0, 0, 2.54]]}, {"site": "O", "mean": -2.23, "tensor": [[-1.95, -0.53, 0.42], [-0.31, -2.62, 0.36], [0.44, 0.67, -2.11]]}]}, "ground_state": {"method": "r²SCAN+U", "program": "dft", "energy_above_hull_meV_per_atom": 63, "magnetic_order": "none"}, "run_times": {"this_property": ["HSE06 single point (10 atoms, 50 k-points): 4 s on 16 vCPUs (AMD EPYC).", "HSE06 DFPT permittivity and Born charges with their ground state (10 atoms, 50 k-points, further k-points of its own for the field's response): 48 s on 16 vCPUs (Intel Xeon).", "Together these used 14 vCPU-minutes."]}}